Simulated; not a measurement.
{"formula": "Sr3Rh3Ga8", "space_group": "Immm", "property": "relaxed structure and formation energy", "method": {"name": "r²SCAN", "program": "dft", "known_error": "On alloys and other crystals with few anions or none in our tests, it missed measured formation enthalpies by 0.05 eV per atom and volumes by 1.5% on average. Its competing phases and elements may have used any of our builds. Put on one zero, their energies agreed within 0.13 meV per atom in nine of ten, but about one magnetic run in fifty ended in another state."}, "notes": ["A learned potential took the relaxation's first steps, and DFT finished it. No distortion of lower symmetry was looked for, except any that an order of spins or orbitals brings, so the crystal may be unstable against one.", "The hull is built from a list of measured and predicted phases of these elements, in the same method. Most of those were relaxed by a learned potential and then loosely by DFT, which in a few left the potential's cell as it was.", "In our tests the cohesive energies of 22 transition metals missed by 0.4 eV per atom on average, and a compound carries its elements' errors in proportion.", "The states at the Fermi level are averaged over about 0.1 eV.", "A label such as Sr1 counts that element's sites, in the structure's order.", "The formation energy is relative to fcc Sr (ferromagnetic in r²SCAN, unlike the real metal; the moments lower that metal by about 8 meV per Sr atom), fcc Rh and α-Ga.", "Our list of phases has no other structure of this formula, so none was compared."], "structure": {"cell": {"a": 4.295, "b": 10.178, "c": 12.728}, "sites": [["Sr", "2a", 0, 0, 0], ["Sr", "4i", 0, 0, 0.3199], ["Rh", "2d", 0.5, 0, 0.5], ["Rh", "4h", 0, 0.2239, 0.5], ["Ga", "8l", 0, 0.2911, 0.114], ["Ga", "8l", 0, 0.3465, 0.3278]], "relaxed_in": "r²SCAN", "before_relaxation": {"source": "a calculated one from the Alexandria database", "space_group": "Immm", "cell": {"a": 4.36, "b": 10.096, "c": 12.906}, "sites": [["Sr", "2a", 0, 0, 0], ["Sr", "4i", 0, 0, 0.3207], ["Rh", "2d", 0.5, 0, 0.5], ["Rh", "4h", 0, 0.2248, 0.5], ["Ga", "8l", 0, 0.2896, 0.1142], ["Ga", "8l", 0, 0.3527, 0.3292]]}}, "values": {"formation_energy_eV_per_atom": -0.565, "energy_above_hull_meV_per_atom": 114, "cohesive_energy_eV_per_atom": 3.74, "band_gap_eV": 0.0, "states_at_fermi_level_per_eV_per_atom": 0.52, "unenhanced_sommerfeld_coefficient_mJ_per_K2_per_mol_of_atoms": 1.23, "density_g_per_cm3": 6.74, "volume_Å3_per_atom": 19.87, "magnetic_order": "none", "dimensions_of_bonding": 3, "is_polar": false, "nearest_neighbours_Å": {"Rh–Ga": 2.52, "Sr–Ga": 3.14}, "neighbours": {"Sr1": "12 Ga (4 at 3.30 and 8 at 3.44 Å), 4 Rh at 3.54 Å and 2 Sr at 4.07 Å", "Sr2": "10 Ga (4 at 3.14, 4 at 3.25 and 2 at 3.53 Å), 4 Rh (2 at 3.14 and 2 at 3.23 Å) and 1 Sr at 4.07 Å [2 more Ga at 3.96 Å]", "Rh1": "4 Ga at 2.57 Å, 4 Rh at 3.13 Å and 4 Sr at 3.14 Å [distorted cuboctahedron]", "Rh2": "6 Ga (2 at 2.52 and 4 at 2.60 Å), 2 Rh at 3.13 Å and 4 Sr (2 at 3.23 and 2 at 3.54 Å)", "Ga1": "3 Rh (1 at 2.57 and 2 at 2.60 Å), 4 Ga (2 at 2.67, 1 at 2.78 and 1 at 2.90 Å) and 3 Sr (2 at 3.14 and 1 at 3.30 Å)", "Ga2": "1 Rh at 2.52 Å, 4 Ga (2 at 2.67, 1 at 2.78 and 1 at 3.13 Å) and 5 Sr (2 at 3.25, 2 at 3.44 and 1 at 3.53 Å) [2 more Ga at 3.52 Å]"}, "lowest_mixture_of_other_formulas": [{"formula": "SrRh2Ga3", "space_group": "Cmcm", "share_of_atoms": 0.551, "formation_energy_eV_per_atom": -0.736, "structure_is_from": "OQMD"}, {"formula": "SrGa2", "space_group": "P6/mmm", "share_of_atoms": 0.367, "formation_energy_eV_per_atom": -0.602, "structure_is_from": "the Materials Project"}, {"formula": "Rh3Ga5", "space_group": "P-1", "share_of_atoms": 0.082, "formation_energy_eV_per_atom": -0.633, "structure_is_from": "the Materials Project"}], "energy_above_that_mixture_meV_per_atom": 114}, "notes_on_the_results": {"notes": ["No lower state came from starting with parallel or opposed spins."]}, "run_times": {"relaxation_and_ground_state": ["The learned potential PET-MAD, first guess at the structure, which DFT may not use (14 atoms): 8 s on 4 vCPUs (AMD EPYC).", "r²SCAN single point, 4 runs (14 atoms): from 19 s (144 k-points, light settings) to 48 s (40 k-points, spin-polarised) on 4 vCPUs (Intel Xeon), summing to 1.9 min.", "r²SCAN single point, 8 runs: from 9 s (14 atoms, 324 k-points) to 50 s (28 atoms, 72 k-points, spin-polarised, light settings) on 16 vCPUs (Intel Xeon), summing to 2.9 min.", "r²SCAN relaxation (14 atoms, 135 k-points, 7 steps): 26 s on 16 vCPUs (Intel Xeon).", "r²SCAN single point with band energies (14 atoms, 160 k-points, bands at 135 k-points): 24 s on 16 vCPUs (Intel Xeon).", "Together these used 68 vCPU-minutes."]}}